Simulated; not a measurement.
{"title": "A matched pair for the selective deposition of HfO₂: Hf(MeCp)₂Me(OMe), with Si(nPr)(OMe)₃ as the inhibitor, on Cu(111) and on SiO₂", "precursor": "Hf(MeCp)₂Me(OMe) [methoxo(methyl)bis(methylcyclopentadienyl)hafnium]", "inhibitor": "Si(nPr)(OMe)₃ [trimethoxy(propyl)silane]", "co-reactant": "H₂O [water]", "series": ["Selective deposition: each precursor, after Si(nPr)(OMe)₃ [trimethoxy(propyl)silane], on two surfaces. The first is bare Cu(111), and the second is amorphous SiO₂ with 4.1 OH per nm²", "Selective deposition: Hf(MeCp)₂Me(OMe) [methoxo(methyl)bis(methylcyclopentadienyl)hafnium], after each inhibitor, on two surfaces. The first is bare Cu(111), and the second is amorphous SiO₂ with 4.1 OH per nm²"], "method": "Plane-wave PAW DFT, on periodic slabs. Learned potentials quenched any glass and proposed the poses and paths, and r²SCAN+rVV10 refined the lowest, so it gives the structures, bond lengths and charges. The other functionals' energies are single points on those structures, with hybrids only where the slab has a gap. A lower pose or path may exist, and only a few sorts of first reaction were searched. On a layer those were up to three sorts at what is left of the surface, and one attack on the inhibitor.", "known_errors": "Such calculations failed our test of whether they predict a measured selectivity. A kinetic rule, which we fixed beforehand, turned their energies into a call of growth on one surface, on the other, or with no selectivity. It was right for 22 of 50 published cases (44%), where always saying “no selectivity” is right for 25. Of the 25 selective cases it got 6 and had 3 backwards, and it called 9 of the other 25 selective. Where all the functionals agreed it was right for 19 of 38. On 24 further cases it got 11, as does that same guess. This tests the slabs, the energies and that rule together, and says nothing of any one energy's accuracy. The simpler comparisons of rates that are given here weren't tested themselves, and neither they nor the methods' agreement should be read as a forecast of whether or where a film grows. Each surface is one small, ideal patch, which is taken to stay as it is. A rate is that of the most reactive site that was found, however scarce, so a face with few such sites can seem as reactive as one with many. Steps, grain boundaries, dirt, later reactions, the precursor's decomposition in the gas and the growth of nuclei are left out, so a ratio of first steps' rates isn't a film's selectivity. This method's transition states missed our check against measurements: r²SCAN+rVV10 put 18 of 19, mostly of small molecules on silicon and metals, lower against the gas than experiments do, and was off by 0.38 eV on average (76% of their mean size, or 3.7 decades in a rate at 250 °C), and rev-vdW-DF2 by 0.30 eV (59%). A second check judged r²SCAN+rVV10's mean errors by pass marks that we fixed beforehand. Its measurements are mostly of small molecules, and its desorptions mostly of weakly bound ones, near 200 K. The 55 free-energy barriers to desorption from metals were 22% off, mostly too high, which passes, but is no better than guessing one value for all (rev-vdW-DF2 was 30% off, mostly too low, and misses). Without Au and Ag r²SCAN+rVV10's error is 32%, which would miss. The 31 on bare oxides and graphite were 18% off, which passes (rev-vdW-DF2 was 29% off, and misses). The 20 prefactors of desorption were 1.5 decades off, mostly too high, which only just passes, but is no better than guessing one value for all. The 16 free-energy barriers to a first reaction on metals were 26% off, mostly too low, which misses (rev-vdW-DF2 was 26% off, mostly too low, and misses). The 14 free-energy barriers to a layer's decomposition on metals were 51% off, mostly too high, which misses, and is no better than guessing one value for all (rev-vdW-DF2 was 50% off, and misses). The worst was four times too high, in a perfect layer that left its fragments no free site, and 3 more layers gave no value. The 10 chances that a precursor reacts at a collision were 4.2 decades off, too high in 8, which misses, and is no better than guessing one value for all (rev-vdW-DF2 was 4.0 decades off, too high in 8, and misses). About half of those references are our estimates from the dose that saturates a face, whereas the calculation is for its best site. The 12 chances that H₂ or CH₄ reacts at a collision with a metal were 1.6 decades off, too high in 12, which passes (rev-vdW-DF2 was 1.0 decades off, too high in 10, and passes). The 43 full layers' densities were 27% off, which misses. On metals the outcome was right for 42 of 43 molecules that react on heating, and 18 of 27 that leave whole, which misses. Another 5 of its slowest cases hadn't ended. No rate was checked for a precursor of Mo, Ru or Hf, on a native oxide, or for any precursor on a layer. The SiO₂ slab isn't in its lowest form. The values here count from the slab as it was prepared, unless they say otherwise.", "definitions": "Energies are electronic ones, in eV, with no zero-point term. A binding energy, a top and a reaction energy count from the surface and the molecule apart, and are negative where they lie lower. A reaction's top is its highest saddle, or what stands in for one, and its products may lie higher still. Its barrier is that top above the whole molecule's bound state, as it's given. No barrier was searched between that state and the gas or a path's start, so the desorption barrier is taken as the binding's size. A reaction's values are those of the site where its path was followed, and its product may lie lower at another. A table of the fastest reaction's rates takes each method's own fastest at each temperature. But on a layer each reaction's way in from the gas was followed too, and gives the top where it's the harder step. A layer's loss counts from the intact layer, with any co-reactant apart. It's that of one of the better-held molecules, so a weaker one may go sooner, and the last ones later. A method that has no value for it is given r²SCAN+rVV10's in the fates. Those and the uptakes are a freshly dosed layer's, before any co-reactant. A star marks what is bound to the surface, and ·H a molecule or ligand that has taken up a hydrogen.", "rates": {"about": "Rates are by transition-state theory, from each named method's energies on r²SCAN+rVV10's structures, with a value for each temperature. The spread is the range of the methods' logarithms. rev-vdW-DF2 and optB88-vdW are close kin, so their agreement shows little. Gases are ideal, with their translation, rigid rotation, symmetry number and spin. Calculated vibrations are r²SCAN+rVV10's harmonic ones, of the whole molecule and of the surface's light atoms that it engages. A small imaginary one counts as real, and any under 50 cm⁻¹ is raised to that. Estimated vibrations come from a rule of ours, which turns a gas's rigid motions into soft vibrations and is fitted to calculated ones, so their prefactors are only typical ones. On 919 calculated states, most of them outside that fit, it misses the free energy's thermal part by 12% on average (about 13-fold in a rate at 280 °C), and by far more with bulky ligands, so it's shifted to match a like calculated state where there is one. For a bulky precursor that is bonded or reacting on an insulator's layer, that shift instead comes from fits of ours to how tightly its structure is held, made on about 4,000 calculated states. With each face left out in turn, they miss those states' thermal part by 5% on average (about threefold in a rate at 250 °C). They're less sure in the most crowded states, and at a top that is no saddle. Every site is taken to cover 0.2 nm², to match the calculated one, to ignore its neighbours and to trap each molecule that strikes it while it's empty. Desorption follows from that by detailed balance. “At once” marks a constant over kT/h, about 10¹³ s⁻¹, where this theory fails and no spread is given. A reaction's rate is how fast an unreacted site is converted for good, if that were its only reaction. A product can fall back until its by-product leaves, or until a further step uses it up, which is assumed to take a second. Only the time that a site spends unreacted is counted, so a rate can exceed that step's. A layer's group that leaves as a molecule counts as lost only once it's in the gas. An H atom that splits off an arriving molecule on a metal is assumed not to return. The rate includes the wait for a molecule, so it can't exceed the collisions, and methods that all reach that limit may still differ on the barrier. Tunnelling, other conformers and a weakly bound molecule's free gliding are left out, so the spread isn't the whole error. These are single steps on an ideal face, and not rates of growth.", "celsius": [150, 250, 350], "pressures_Pa": {"precursor": 10, "inhibitor": 100, "co-reactant": 100}}, "surfaces": {"Cu(111)": {"is": "bare Cu(111)", "work_function_eV": {"r²SCAN+rVV10": 4.94}}, "SiO₂": {"is": "amorphous SiO₂ with 4.1 OH per nm²", "note": "This is one patch of 1.5 nm² of one glass, whose sites differ from each other and from other patches'. It has strained small rings, and hollows about 5 Å deep.", "its_form_here": "These are the values of another form of the surface, 0.02 eV below the prepared one in r²SCAN+rVV10, to which it relaxed once a molecule was taken off.", "slab's_band_edges_from_the_vacuum_eV": {"r²SCAN+rVV10": {"highest_filled": -7.93, "lowest_empty": -1.73}, "HSE06-D3(BJ)": {"highest_filled": -8.87, "lowest_empty": -1.54}}}}, "precursor_on_the_clean_surfaces": {"Cu(111)": {"cell": "1.48 nm², 108 atoms before the gas, 3×3 k-points and 540 eV", "whole_molecule": {"held_by": "no bond or hydrogen bond, going by distances", "shortest_distances_Å": {"its H to the face's Cu": 1.98}, "bader_charge_of_the_bound_molecule_e": 0.03, "binding_energy_eV": {"r²SCAN+rVV10": -1.19, "rev-vdW-DF2": -0.87, "optB88-vdW": -1.08, "spread": "0.32 eV (27%)"}, "vibrations": "calculated", "desorption": {"log10_prefactor_per_second_at_250_C": 18.1, "log10_rate_constant_per_second": {"r²SCAN+rVV10": [4.6, 7.2, 9.0], "rev-vdW-DF2": [8.3, 10.2, 11.5], "optB88-vdW": [5.9, 8.3, 9.8], "spread": [3.7, 3.0, 2.5]}}}, "fastest_reaction_by_r²SCAN+rVV10_at_250_C": {"equation": "Hf(MeCp)₂Me(OMe) → C₁₄H₁₉HfO* + H*, by C–H scission", "doubts": ["Some of these results are doubtful; see the notes after them."], "sort": "scission of one of its C–H bonds", "lengths_at_its_top_Å": {"C–H, parting": 1.7}, "bader_charge_of_the_gas's_atoms_at_its_end_e": -0.62, "reaction_energy_eV": {"r²SCAN+rVV10": -1.23, "rev-vdW-DF2": -0.53, "optB88-vdW": -0.6, "spread": "0.70 eV (57%)"}, "vibrations": "calculated", "log10_prefactor_per_second_at_250_C": 10.9, "notes_on_the_results": {"doubts": ["By r²SCAN+rVV10 at 250 °C its H could return within a second, so its rate holds only if that H is carried off.", "Its reaction energy is that of a lower form of the product, to which no way was calculated."]}}, "other_reactions": [{"equation": "Hf(MeCp)₂Me(OMe) → Hf(MeCp)₂(OMe)* + Me*", "doubts": ["Some of these results are doubtful; see the notes after them."], "r²SCAN+rVV10": {"reaction_energy_eV": -1.2}, "notes_on_the_results": {"doubts": ["Its top is a constrained structure, and no saddle.", "At 250 °C its product mostly falls back."]}}]}, "SiO₂": {"whole_molecule": {"held_by": "1 hydrogen bond between its O and the face's H", "shortest_distances_Å": {"its O to the face's H": 1.56}, "its_most_stretched_bond": "Hf–O, by 4%", "bader_charge_of_the_bound_molecule_e": 0.09, "binding_energy_eV": {"r²SCAN+rVV10": -1.55, "rev-vdW-DF2": -1.45, "optB88-vdW": -1.84, "HSE06-D3(BJ)": -1.7, "ωB97M-V": -1.61, "spread": "0.39 eV (25%)"}, "vibrations": "calculated", "desorption": {"log10_prefactor_per_second_at_250_C": 20.0, "log10_rate_constant_per_second": {"r²SCAN+rVV10": [2.6, 6.0, 8.2], "rev-vdW-DF2": [3.8, 6.9, 9.0], "optB88-vdW": [-0.9, 3.1, 5.8], "HSE06-D3(BJ)": [0.8, 4.5, 6.9], "ωB97M-V": [1.9, 5.4, 7.7], "spread": [4.7, 3.8, 3.2]}}}, "fastest_reaction_by_r²SCAN+rVV10_at_250_C": {"equation": "O–H* + Hf(MeCp)₂Me(OMe) → O–Hf(MeCp)₂(OMe)* + CH₄", "doubts": ["Some of these results are doubtful; see the notes after them."], "sort": "exchange of its Me with the face's O–H", "lengths_at_its_top_Å": {"O–H, parting": 1.29, "Hf–C, parting": 2.41, "H–C, forming": 1.38, "Hf–O, forming": 3.57}, "reaction_energy_with_the_by_product_in_the_gas_eV": {"r²SCAN+rVV10": -2.88, "rev-vdW-DF2": -2.74, "optB88-vdW": -3.15, "HSE06-D3(BJ)": -2.94, "ωB97M-V": -2.95, "spread": "0.41 eV (14%)"}, "desorption_barrier_of_the_by_product_eV": "The products lie under 0.1 eV higher apart than where the path ended, which may be a strained state.", "vibrations": "calculated and estimated", "log10_prefactor_per_second_at_250_C": 12.4, "notes_on_the_results": {"doubts": ["Another proposed path, which might be lower, came to nothing in DFT."]}}, "other_reactions": [{"equation": "O–H* + Hf(MeCp)₂Me(OMe) → O–Hf(MeCp)₂Me* + MeOH", "r²SCAN+rVV10": {"reaction_energy_with_the_by_product_in_the_gas_eV": -1.07}}]}}, "inhibitor_on_the_clean_surfaces": {"Cu(111)": {"cell": "1.48 nm², 108 atoms before the gas, 3×3 k-points and 540 eV", "whole_molecule": {"held_by": "no bond or hydrogen bond, going by distances", "shortest_distances_Å": {"its O to the face's Cu": 2.24}, "bader_charge_of_the_bound_molecule_e": -0.05, "binding_energy_eV": {"r²SCAN+rVV10": -1.28, "rev-vdW-DF2": -0.89, "optB88-vdW": -1.09, "spread": "0.39 eV (30%)"}, "vibrations": "calculated", "desorption": {"log10_prefactor_per_second_at_250_C": 18.7, "log10_rate_constant_per_second": {"r²SCAN+rVV10": [4.3, 7.1, 8.9], "rev-vdW-DF2": [9.0, 10.9, 12.1], "optB88-vdW": [6.6, 8.9, 10.5], "spread": [4.7, 3.8, 3.2]}}}, "fastest_reaction_by_r²SCAN+rVV10_at_250_C": {"equation": "Si(nPr)(OMe)₃ → C₆H₁₅O₃Si* + H*, by C–H scission", "doubts": ["Some of these results are doubtful; see the notes after them."], "sort": "scission of one of its C–H bonds", "lengths_at_its_top_Å": {"C–H, parting": 1.71}, "bader_charge_of_the_gas's_atoms_at_its_end_e": -0.66, "reaction_energy_eV": {"r²SCAN+rVV10": -0.72, "rev-vdW-DF2": -0.12, "optB88-vdW": -0.22, "spread": "0.60 eV (83%)"}, "vibrations": "calculated and estimated", "log10_prefactor_per_second_at_250_C": 12.2, "notes_on_the_results": {"doubts": ["By r²SCAN+rVV10 at 250 °C its H could return within a second, so its rate holds only if that H is carried off.", "Its reaction energy is that of a lower form of the product, to which no way was calculated."]}}, "other_reactions": [{"equation": "Si(nPr)(OMe)₃ → Si(nPr)(OMe)₂* + OMe*", "doubts": ["Some of these results are doubtful; see the notes after them."], "r²SCAN+rVV10": {"reaction_energy_eV": -0.55}, "notes_on_the_results": {"doubts": ["At 250 °C its product mostly falls back.", "Its reaction energy is that of a lower form of the product, to which no way was calculated."]}}]}, "SiO₂": {"whole_molecule": {"held_by": "2 hydrogen bonds between its O and the face's H", "shortest_distances_Å": {"its O to the face's H": 1.68}, "bader_charge_of_the_bound_molecule_e": 0.07, "binding_energy_eV": {"r²SCAN+rVV10": -1.42, "rev-vdW-DF2": -1.36, "optB88-vdW": -1.7, "HSE06-D3(BJ)": -1.54, "ωB97M-V": -1.47, "spread": "0.34 eV (24%)"}, "vibrations": "calculated", "desorption": {"log10_prefactor_per_second_at_250_C": 20.5, "log10_rate_constant_per_second": {"r²SCAN+rVV10": [4.8, 7.8, 9.9], "rev-vdW-DF2": [5.6, 8.5, 10.4], "optB88-vdW": [1.5, 5.2, 7.6], "HSE06-D3(BJ)": [3.4, 6.7, 8.9], "ωB97M-V": [4.3, 7.4, 9.5], "spread": [4.1, 3.3, 2.8]}}}, "fastest_reaction_by_r²SCAN+rVV10_at_250_C": {"equation": "O–H* + Si(nPr)(OMe)₃ → O–Si(nPr)(OMe)₂* + MeOH", "sort": "exchange of its OMe with the face's O–H", "lengths_at_its_top_Å": {"O–H, parting": 1.36, "Si–O, parting": 1.78, "H–O, forming": 1.08, "Si–O, forming": 2.09}, "reaction_energy_with_the_by_product_in_the_gas_eV": {"r²SCAN+rVV10": -0.9, "rev-vdW-DF2": -0.85, "optB88-vdW": -1.02, "HSE06-D3(BJ)": -1.0, "ωB97M-V": -0.91, "spread": "0.17 eV (19%)"}, "desorption_barrier_of_the_by_product_eV": {"r²SCAN+rVV10": 0.4, "rev-vdW-DF2": 0.32, "optB88-vdW": 0.43, "HSE06-D3(BJ)": 0.33, "ωB97M-V": 0.39, "spread": "0.11 eV (27%)"}, "vibrations": "calculated", "log10_prefactor_per_second_at_250_C": 12.0}}}, "inhibitor_layers": {"Cu(111)": {"form": "a layer of SiC₆H₁₅O₃ from Si(nPr)(OMe)₃, held by C–Cu and O–Cu bonds (Si(nPr)(OMe)₃ → SiC₆H₁₅O₃* + ½ H₂)", "molecules_in_the_cell": 3, "molecules_per_nm2": 2.0, "height_Å": 6.2, "bonds_to_the_face": {"C–Cu": {"for_each_molecule": 1.0, "mean_Å": 2.05}}, "share_of_the_face_hidden_from_above": 0.94, "widest_opening_from_above_Å": 1.5, "widest_opening_with_one_missing_Å": 4.8, "energy_of_adding_the_first_eV": {"r²SCAN+rVV10": -0.35, "rev-vdW-DF2": 0.07, "optB88-vdW": -0.09, "spread": "0.42 eV (120%)"}, "notes_on_the_results": {"doubts": ["By r²SCAN+rVV10 this form wouldn't be taken up in 100 s at 100 Pa and then stay for a second, between 100 and 300 °C, so the layer may not form.", "At 200 °C, with the inhibitor at 100 Pa and what it gives off at 0.1 Pa, this layer's free energy is about 1.4 eV a cell above that of the clean face, by r²SCAN+rVV10 and a lone molecule's thermal terms. So it would fill only with more of the inhibitor, or less of that gas."]}}, "SiO₂": {"form": "a layer of SiC₅H₁₃O₂ from Si(nPr)(OMe)₃, held by Si–O bonds, in place of some of the face's H (Si(nPr)(OMe)₃ + H* → SiC₅H₁₃O₂* + CH₄O)", "molecules_in_the_cell": 4, "molecules_per_nm2": 2.8, "height_Å": 4.7, "bonds_to_the_face": {"Si–O": {"for_each_molecule": 1.0, "mean_Å": 1.64}}, "hydrogen_bonds": {"the face's O–H to its O": {"for_each_molecule": 0.2, "mean_Å": 1.66}}, "share_of_the_face_hidden_from_above": 0.97, "widest_opening_from_above_Å": 0.7, "widest_opening_with_one_missing_Å": 4.2, "face's_protons_left_in_the_cell": {"O–H": 2}, "energy_of_adding_the_first_eV": {"r²SCAN+rVV10": -0.97, "rev-vdW-DF2": -0.94, "optB88-vdW": -1.12, "HSE06-D3(BJ)": -1.1, "ωB97M-V": -1.0, "spread": "0.18 eV (19%)"}, "loss_by_heat": {"equation": "C₅H₁₃O₂Si* + H* → C₃H₈ + C₂H₆O₂Si*", "doubts": ["The step C₅H₁₃O₂Si* + H* → C₃H₈ + C₂H₆O₂Si* uses up a cell's 2 remaining acidic H, so by itself it can take at most 2 of its 4 molecules, and only thins the layer.", "Some of these results are doubtful; see the notes after them."], "reaction_energy_with_the_by_product_in_the_gas_eV": {"r²SCAN+rVV10": -0.63, "rev-vdW-DF2": -0.66, "optB88-vdW": -0.49, "HSE06-D3(BJ)": -0.66, "ωB97M-V": -0.55, "spread": "0.17 eV (27%)"}, "vibrations": "calculated", "log10_rate_per_molecule_per_second": {"r²SCAN+rVV10": [-17.2, -11.5, -7.6], "rev-vdW-DF2": [-16.5, -10.9, -7.1], "optB88-vdW": [-17.7, -11.9, -8.0], "HSE06-D3(BJ)": [-17.9, -12.1, -8.1], "ωB97M-V": [-19.4, -13.3, -9.1], "spread": [2.9, 2.4, 2.0]}, "notes_on_the_results": {"doubts": ["A stretch of its way has no located saddle, and a higher one may lie there.", "The step C₅H₁₃O₃Si* + H* → C₅H₁₄O₃Si uses up a cell's 2 remaining acidic H, so by itself it can take at most 2 of its 4 molecules, and only thins the layer.", "The layer is crowded, in that its weakest molecule gains 0.3 eV less than a lone one in r²SCAN+rVV10. Any one molecule's loss can relieve that, so a fast loss may only thin the layer."]}}, "loss_by_H₂O": {"equation": "C₅H₁₃O₂Si* + H₂O → C₅H₁₄O₃Si + H*", "doubts": ["Some of these results are doubtful; see the notes after them."], "reaction_energy_with_the_by_product_in_the_gas_eV": {"r²SCAN+rVV10": 1.01, "rev-vdW-DF2": 0.88, "optB88-vdW": 1.29, "HSE06-D3(BJ)": 1.08, "ωB97M-V": 1.17, "spread": "0.41 eV (41%)"}, "vibrations": "calculated", "log10_rate_per_molecule_per_second": {"r²SCAN+rVV10": [-9.8, -7.7, -6.3], "rev-vdW-DF2": [-10.0, -7.9, -6.5], "optB88-vdW": [-10.1, -8.0, -6.5], "HSE06-D3(BJ)": [-11.5, -9.1, -7.5], "ωB97M-V": [-11.2, -8.8, -7.3], "spread": [1.7, 1.4, 1.2]}, "notes_on_the_results": {"doubts": ["The layer is crowded, in that its weakest molecule gains 0.3 eV less than a lone one in r²SCAN+rVV10. Any one molecule's loss can relieve that, so a fast loss may only thin the layer."]}}, "notes_on_the_results": {"doubts": ["By r²SCAN+rVV10 this form wouldn't be taken up in 100 s at 100 Pa and then stay for a second, between 100 and 300 °C, so the layer may not form."]}}}, "precursor_on_a_full_layer": {"Cu(111)": "It wasn't calculated, since this layer isn't shown to stay at any of these temperatures, by any of the methods.", "SiO₂": {"note": "These take the layer as given, though r²SCAN+rVV10 doesn't show it to stay at 150 or 250 or 350 °C.", "whole_molecule": {"held_by": "no bond or hydrogen bond, going by distances", "shortest_distances_Å": {"its H to an inhibitor's C": 2.66}, "height_of_its_Hf_above_the_undisturbed_layer's_highest_heavy_atom_Å": 2.5, "bader_charge_of_the_bound_molecule_e": 0.01, "binding_energy_eV": {"r²SCAN+rVV10": -0.69, "rev-vdW-DF2": -0.66, "optB88-vdW": -1.0, "HSE06-D3(BJ)": -0.75, "ωB97M-V": -0.82, "spread": "0.34 eV (49%)"}, "vibrations": "estimated", "desorption": {"log10_rate_constant_per_second": {"r²SCAN+rVV10": [11.8, "at once", "at once"], "rev-vdW-DF2": [12.3, "at once", "at once"], "optB88-vdW": [8.2, 10.3, 11.6], "HSE06-D3(BJ)": [11.2, 12.6, "at once"], "ωB97M-V": [10.3, 12.0, 13.0], "spread": [4.1, null, null]}}}}}, "precursor_on_a_layer_with_one_molecule_missing": {"Cu(111)": "It wasn't calculated, since this layer isn't shown to stay at any of these temperatures, by any of the methods.", "SiO₂": {"note": "These take the layer as given, though r²SCAN+rVV10 doesn't show it to stay at 150 or 250 or 350 °C.", "whole_molecule": {"held_by": "no bond or hydrogen bond, going by distances", "shortest_distances_Å": {"its C to an inhibitor's H": 2.62}, "height_of_its_Hf_above_the_undisturbed_layer's_highest_heavy_atom_Å": 0.6, "bader_charge_of_the_bound_molecule_e": 0.01, "binding_energy_eV": {"r²SCAN+rVV10": -0.88, "rev-vdW-DF2": -0.77, "optB88-vdW": -1.2, "HSE06-D3(BJ)": -0.9, "ωB97M-V": -1.03, "spread": "0.43 eV (49%)"}, "vibrations": "estimated", "desorption": {"log10_prefactor_per_second_at_250_C": 18.8, "log10_rate_constant_per_second": {"r²SCAN+rVV10": [9.6, 11.4, 12.6], "rev-vdW-DF2": [10.9, 12.4, "at once"], "optB88-vdW": [5.8, 8.3, 9.9], "HSE06-D3(BJ)": [9.3, 11.1, 12.3], "ωB97M-V": [7.8, 10.0, 11.4], "spread": [5.1, 4.1, null]}}}, "fastest_reaction_by_r²SCAN+rVV10_at_250_C": {"equation": "O–H* + Hf(MeCp)₂Me(OMe) → O–Hf(MeCp)₂Me* + MeOH", "sort": "exchange of its OMe with the face's O–H", "lengths_at_its_top_Å": {"O–H, parting": 1.27, "H–O, forming": 1.14, "Hf–O, forming": 2.61}, "reaction_energy_with_the_by_product_in_the_gas_eV": {"r²SCAN+rVV10": -0.03, "rev-vdW-DF2": 0.16, "optB88-vdW": -0.3, "HSE06-D3(BJ)": -0.1, "ωB97M-V": -0.33, "spread": "0.49 eV"}, "desorption_barrier_of_the_by_product_eV": {"r²SCAN+rVV10": 0.22, "rev-vdW-DF2": 0.13, "optB88-vdW": 0.24, "HSE06-D3(BJ)": 0.09, "ωB97M-V": 0.08, "spread": "0.16 eV (73%)"}, "vibrations": "calculated and estimated", "log10_prefactor_per_second_at_250_C": 10.1}, "other_reactions": [{"equation": "O–H* + Hf(MeCp)₂Me(OMe) → O–Hf(MeCp)₂(OMe)* + CH₄", "doubts": ["Some of these results are doubtful; see the notes after them."], "r²SCAN+rVV10": {"reaction_energy_with_the_by_product_in_the_gas_eV": -1.73}, "notes_on_the_results": {"doubts": ["Its saddle wasn't followed down to the reactants and the products."]}}, {"equation": "O–[C₅H₁₃O₂Si]* + Hf(MeCp)₂Me(OMe) → O–Hf(MeCp)₂(OMe)* + [C₅H₁₃O₂Si]Me, where the inhibitor's group is in square brackets", "doubts": ["Some of these results are doubtful; see the notes after them."], "r²SCAN+rVV10": {"reaction_energy_with_the_by_product_in_the_gas_eV": -0.52}, "notes_on_the_results": {"doubts": ["Its saddle wasn't followed down to the reactants and the products."]}}]}}, "comparison": {"about": "These are calculated steps on ideal slabs, and no forecast of whether or where a film grows, even where the methods agree. A rule that we built on such steps called 22 of 50 published cases of selective deposition rightly (44%), where always saying “no selectivity” gets 25. What follows comes from the same states as the rates above. The precursor's uptake is how often an empty site gains it for at least a second. Where the bound molecule stays that long, every collision is assumed to count, less any that a calculated saddle before that state turns back. Otherwise it's the collisions times the chance of its likeliest reaction that leaves its central atom there. It has a range where a product can fall back or carry that atom off, or where the whole molecule, if it ignored its neighbours, would fill most sites but leaves within a second, as the further step that uses that state up takes a second or no time. Where r²SCAN+rVV10 has a by-product leave within that second, its calculated exit is the further step, and gives no range. By our own criterion the inhibitor stays where a lone molecule takes the layer's form within 100 s at 100 Pa, and then can't return to the gas within a second. A form that loses an H to a metal, or an acidic one to a bare metallic nitride's N or a metal's adsorbed O (whose hop to the metal is assumed), stays instead unless it's over 0.2 eV uphill in free energy, with that H adsorbed or gone as H₂ at 0.1 Pa, and always where we lack the H's energy. The layer is then taken to be complete, unless heat removes one of its molecules, or takes one over the top of a scission on a metal (other than a β hydrogen's), within a second, which may only thin it, and the precursor then has no rate. Nor has it where a form that wouldn't last crosses such a top, or loses one of two fragments other than H, sooner than it returns to the gas. Otherwise, where no form stays the surface is taken to be clean, though a few molecules may still break there, and where only another form does, whose layer wasn't calculated, the precursor has no rate. A layer is full by our own cut-off on what a further molecule gains, and a missing molecule's site is as it was before the inhibitor came. Further bonds, cross-links and reactions of a molecule's leftover ligands are left out, and only a few sorts of loss were searched. A form that has given off a by-product is assumed not to return, though on a hydroxylated oxide it might, by taking a neighbouring OH's proton.", "the_inhibitor's_fate": {"Cu(111)": {"r²SCAN+rVV10": ["doesn't stay", "doesn't stay", "doesn't stay"], "rev-vdW-DF2": ["doesn't stay", "doesn't stay", "doesn't stay"], "optB88-vdW": ["doesn't stay", "doesn't stay", "doesn't stay"]}, "SiO₂": {"r²SCAN+rVV10": ["reacts too slowly to stay", "reacts too slowly to stay", "reacts too slowly to stay"], "rev-vdW-DF2": ["reacts too slowly to stay", "reacts too slowly to stay", "reacts too slowly to stay"], "optB88-vdW": ["reacts too slowly to stay", "stays", "stays"], "HSE06-D3(BJ)": ["reacts too slowly to stay", "reacts too slowly to stay", "reacts too slowly to stay"], "ωB97M-V": ["reacts too slowly to stay", "reacts too slowly to stay", "reacts too slowly to stay"]}}, "log10_of_the_precursor's_uptake_on_Cu(111)_over_that_on_SiO₂": {"without the inhibitor": {"r²SCAN+rVV10": ["-5.2 to 0.0", "-5.1 to -0.1", "-4.3 to 0.0"], "rev-vdW-DF2": ["-11.7 to -3.4", "-10.0 to -3.3", "-8.3 to -2.7"], "optB88-vdW": ["-10.3 to -2.1", "-9.7 to -3.1", "-9.2 to -3.6"], "spread": [6.5, 4.9, 4.9]}}, "at_250_C": {"the inhibitor": "By r²SCAN+rVV10, on Cu(111) the inhibitor doesn't stay, and on SiO₂ it reacts too slowly to stay. On SiO₂ the inhibitor would react in about 10^3.2 s, so a longer dose or a slightly lower barrier would leave some of it. By optB88-vdW, on SiO₂ it stays.", "without the inhibitor": "By r²SCAN+rVV10, on Cu(111) the precursor is taken up by reacting (Hf(MeCp)₂Me(OMe) → C₁₄H₁₉HfO* + H*, by C–H scission), at about 10^-2 s⁻¹, or at very roughly 10^3 s⁻¹ if the product of another path (Hf(MeCp)₂Me(OMe) → Hf(MeCp)₂(OMe)* + Me*), which can fall back, is used up at once. On Cu(111) that holds only if the H that it loses doesn't return. On SiO₂ the precursor is taken up by reacting (O–H* + Hf(MeCp)₂Me(OMe) → O–Hf(MeCp)₂(OMe)* + CH₄), at about 10^3 s⁻¹. Its calculated uptake is left undecided between the two by r²SCAN+rVV10, but at least tenfold faster on SiO₂ by rev-vdW-DF2 and optB88-vdW."}}}